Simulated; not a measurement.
{"formula": "TlBiZn2Cl8", "space_group": "R-3", "property": "effective masses", "method": {"name": "r²SCAN+rVV10 without spin–orbit coupling or phonons, as the bare bands' conductivity masses, averaged over each edge's carriers at 300 K", "program": "The DFT code and BoltzTraP2 26.3.1"}, "notes": ["A carrier's mass is the harmonic mean over directions.", "The distance to the next band is the least at one k-point, among the states within 0.1 eV of the edge.", "Spin–orbit coupling on its heavy atoms can change the masses markedly.", "Values are capped at 50 mₑ. A heavier mass is only rough, and the interpolation's noise can make it far too light.", "Coordinates of k are in the reciprocal axes of the conventional cell.", "The remaining notes are on the crystal's structure and ground state.", "Without spin–orbit coupling, the gap in r²SCAN+rVV10 of a compound of Pb, Bi or Po can be far wider than the real one, as it is in PbTe and Bi₂Te₃.", "With spin–orbit coupling a gap in r²SCAN+rVV10 is usually too narrow, so it needn't be nearer the real one than the gap without."], "caution": "Some of these results are doubtful; see the notes after them.", "structure": {"cell": {"a": 6.32, "c": 27.235}, "sites": [["Tl", "3a", 0, 0, 0], ["Bi", "3b", 0, 0, 0.5], ["Zn", "6c", 0, 0, 0.2555], ["Cl", "6c", 0, 0, 0.3356], ["Cl", "18f", 0.0092, 0.3174, 0.8912]], "relaxed_in": "r²SCAN+rVV10", "starting_structure": "a calculated one from the Alexandria database"}, "values": {"electron_mass_mₑ": 1.3, "electron_masses_by_direction_mₑ": {"in the ab plane": 1.6, "along c": 0.96}, "electron_density_of_states_mass_mₑ": 3.7, "effective_density_of_conduction_states_at_300_K_per_cm3": 1.8e+20, "conduction_bottom_at": "zone-boundary point k = (0, 0.5, 1)", "distance_to_the_next_conduction_band_eV": 0.18, "hole_mass_mₑ": 7.1, "hole_masses_by_direction_mₑ": {"in the ab plane": 4.8, "along c": "over 50"}, "hole_density_of_states_mass_mₑ": 12, "effective_density_of_valence_states_at_300_K_per_cm3": 9.8e+20, "valence_top_at": "near k = (0.65, −0.33, 0.52)", "distance_to_the_next_valence_band_eV": 0.02}, "ground_state": {"method": "r²SCAN+rVV10", "program": "dft", "energy_above_hull_meV_per_atom": 37, "magnetic_order": "none"}, "notes_on_the_results": {"notes": ["Holes, whose edge lies at a point near k = (0.65, −0.33, 0.52): 4.83 mₑ in the ab plane and 150 along c, with a harmonic mean of 7.13. Their density-of-states mass, with all bands and valleys, is 11.5 mₑ. At the edge's own wavevector, the next band lies 0.46 eV lower. Among the states within 0.1 eV of the edge, that vertical distance falls to about 0.02 eV.", "With spin–orbit coupling the conduction bottom is at Γ, so the electrons' masses may differ from these."], "on_the_method": {"known_error": "We have no test on bands as narrow as its holes', whose masses depend strongly on the functional, and whose real carriers often hop as small polarons."}}, "run_times": {"this_property": ["r²SCAN+rVV10 single point with band energies, 5 runs (12 atoms, 32 k-points): from 6 s (bands at 265 k-points) to 33 s (bands at 320 k-points) on 16 vCPUs, summing to 69 s.", "r²SCAN+rVV10 single point with band energies (12 atoms, 32 k-points, bands at 1 k-point): 11 s on 4 vCPUs (Intel Xeon).", "BoltzTraP2, band interpolation and Boltzmann transport (12 atoms, 6 bands, 531 irreducible k-points): 4 s on 4 vCPUs (AMD EPYC).", "Together these used 19 vCPU-minutes."]}}